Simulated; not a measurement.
{"formula": "Sr2MgOsO6", "space_group": "I4/m", "property": "Mössbauer parameters", "of": {"nucleus": "189Os"}, "method": {"name": "r²SCAN", "program": "dft", "known_error": "In our tests its isomer shifts missed 5 measured ones by 0.18 mm/s on average, of a range of 5.3."}, "notes": ["The parameters are for atoms at rest. They are calculated with harder PAW data than usual. Velocities are for the γ ray of 36.2 keV. The coupling is eQVzz, for the ground level's tabulated quadrupole moment Q of +860 mb (Stone, IAEA, INDC(NDS)-0833, 2021).", "The hyperfine field rests on the calculated magnetic order, leaves out its orbital and dipolar parts, which can be as large, and isn't given as a value. It has hardly been tested at this nucleus, and may be several times off.", "The isomer shift is against a source of ¹⁸⁹Ir, from the density at the nucleus by a straight line that is fitted to the measured shifts of 5 sites. So few sites, none of them in an alloy, make the known error itself unsure, and three of them are complex ions, which we calculated in salts of our own choice. We haven't compared this nucleus's calculated couplings with measured ones.", "Spin–orbit coupling is left out, which can move the gradients at and beside Os. In our tests it moved some heavy elements' by next to nothing, and Bi's in Bi₂Se₃ by over half.", "The gradients are those of the magnetic state, whose order, uneven filling of the orbitals or slight distortion can give a site a gradient or an asymmetry that the structure's symmetry forbids.", "The gradient at Os depends on how its open d shell is filled, which spin–orbit coupling, left out here, can change. In our tests on four salts of Fe with nearly degenerate d orbitals, the splittings were mostly 1.6 to 3 times too large.", "The remaining notes are on the crystal's structure and ground state.", "Without a U, r²SCAN can turn an insulating oxide or halide with moments into a metal.", "The magnetic orders were compared without spin–orbit coupling, which is strong on Os, and can change which is lowest.", "r²SCAN can give a metal moments that are too large, or that the real one lacks, and can choose the wrong order."], "caution": "The crystal's structure or ground state is in some doubt; see the notes after the results.", "values": {"sites": {"Os": {"isomer_shift_mm_per_s": -1.03, "contact_hyperfine_field_T": null}}}, "structure": {"cell": {"a": 5.548, "c": 7.934}, "sites": [["Sr", "4d", 0, 0.5, 0.25], ["Mg", "2a", 0, 0, 0], ["Os", "2b", 0, 0, 0.5], ["O", "4e", 0, 0, 0.258], ["O", "8h", 0.2286, 0.2873, 0]], "relaxed_in": "r²SCAN", "starting_structure": "a calculated one from the Materials Project"}, "ground_state": {"method": "r²SCAN", "program": "dft", "energy_above_hull_meV_per_atom": 0, "magnetic_order": "ferromagnetic"}, "notes_on_the_results": {"notes": ["At Os the calculation gives a quadrupole coupling eQVzz of +0.14 mm/s, from Vzz = +0.191 along c (towards a neighbouring O) and η = 0 (a coarser mesh of k-points changes it by 0.15 mm/s), with Vzz in 10²¹ V/m². The mesh changes the quadrupole coupling by more than its size, so it isn't given as a value.", "At Os the calculation gives a contact hyperfine field of −84.0 T, counted as positive along the crystal's net spin moment.", "By Löwdin's projections, Os's d orbitals hold 5.59 electrons, and dxy + dx²−y² − (dxz + dyz)/2 − dz² is −0.02, with z along the axis of Vzz. These counts move charge from anions to cations, so they compare only between sites with like neighbours, and to about 0.03 electron. A positive imbalance makes Vzz more positive, but uneven p orbitals, which aren't counted, often outweigh it.", "The remaining notes are on the crystal's structure and ground state.", "The Os ions lie on a symmetry axis and, by a rough count from the net moment, may have their d level partly filled. Uniform strains that split it led to no clearly lower state, but no run started from a Jahn–Teller distortion that alternates from ion to ion. So r²SCAN could have missed a gap that needs such a distortion, or an order of the orbitals or charges."]}, "run_times": {"this_property": ["r²SCAN single point with electric field gradients, 2 runs (10 atoms, spin-polarised, 800 eV cutoff): 89 s (12×12×12 k-mesh) and 95 s (15×15×15 k-mesh) on 16 vCPUs (AMD EPYC).", "r²SCAN single point (10 atoms, 1,024 k-points, spin-polarised): 21 s on 16 vCPUs (AMD EPYC).", "Together these used 55 vCPU-minutes."]}}